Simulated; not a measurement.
{"formula": "HfW2O8", "space_group": "P-3m1", "property": "spin–orbit splittings at the band edges", "method": {"name": "r²SCAN with spin–orbit coupling", "program": "dft", "known_error": "In our tests on 11 semiconductors with no atom heavier than tellurium, r²SCAN's split-off energies were typically 5% under the measured ones (in Carrier and Wei, arXiv:cond-mat/0403409), while its gaps are usually too narrow, and its spin splittings have had only one test against measurement (Sakano et al., arXiv:1205.3005)."}, "notes": ["The bands, and so the gap, were made self-consistent with spin–orbit coupling, with no atom moved.", "The crystal has an inversion, which with time reversal keeps every level twofold, so no band's spins are split.", "The remaining notes are on the crystal's structure and ground state.", "In a wide-gap oxide of Ti, V, Nb, Ta, Mo or W, the gap in r²SCAN+rVV10 is typically 0 to 15% below the measured edge of absorption, by our tests.", "With spin–orbit coupling a gap in r²SCAN+rVV10 is usually too narrow, so it needn't be nearer the real one than the gap without."], "values": {"r²SCAN_gap_without_the_coupling_eV": 4.26, "r²SCAN_gap_with_the_coupling_eV": 4.1, "valence_top_at": "Γ", "conduction_bottom_at": "Γ", "valence_spin_splitting_meV": 0, "valence_spin_splitting_coefficient_α_eV_Å": 0, "conduction_spin_splitting_meV": 0, "conduction_spin_splitting_coefficient_α_eV_Å": 0}, "structure": {"cell": {"a": 5.896, "c": 5.618}, "sites": [["Hf", "1a", 0, 0, 0], ["W", "2d", "1/3", "2/3", 0.3063], ["O", "2d", "1/3", "2/3", 0.6127], ["O", "6i", 0.1665, 0.8335, 0.2066]], "relaxed_in": "r²SCAN+rVV10", "starting_structure": "a calculated one from the Open Quantum Materials Database"}, "ground_state": {"method": "r²SCAN+rVV10", "program": "dft", "energy_above_hull_meV_per_atom": 77, "magnetic_order": "none"}, "notes_on_the_results": {"notes": ["Without the coupling, neither edge is a threefold level that lies clear of the other bands, so no split-off energy is given."]}, "run_times": {"this_property": ["r²SCAN single point, 2 runs (11 atoms): 6 s (4×4×4 k-mesh) and 10 s (336 k-points) on 4 vCPUs (AMD EPYC).", "r²SCAN single point with band energies, 3 runs (11 atoms, 4×4×4 k-mesh): from 5 s (bands at 27 k-points) to 9 s (bands at 24 k-points) on 4 vCPUs (AMD EPYC), summing to 22 s.", "r²SCAN+SOC single point with band energies (11 atoms, 4×4×4 k-mesh, with a search for the band edges over many further k-points): 7 s on 16 vCPUs (AMD EPYC).", "Together these used 4.4 vCPU-minutes."]}}